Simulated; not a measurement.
{"material": "amorphous SiO₂/largely crystalline HfO₂ with an oxide layer of Ga, at 3.6×10¹⁴ cations/cm²", "family": "thinner and thicker dipole layers between amorphous silica and largely crystalline hafnia", "design": {"dopant": "Ga", "codopant": null, "share": 50, "cations": 4}, "added_cations_1e14_per_cm2": {"Ga": 3.63}, "method": "Learned potentials made this structure. NEP89 quenched the two films, and PET-MAD relaxed them, and then, with every mass set to 25 u, melted the middle of the stack at 5000 K, held it at 3200 K for 4.5 ps, cooled it to 1400 K in 9 ps and then to 100 K, and relaxed it. r²SCAN at 500 eV (PAW, Γ point, dipole correction) then relaxed it for up to 12 steps, towards 0.12 eV/Å. Atoms tagged 0 stayed where the potentials put them, and those tagged 2 moved as one body. The undoped stacks' and crystalline oxides' values were calculated beforehand in the DFT code, with the same PAW files. A threshold shift is the vacuum step of a blank, which is the same stack with a layer of HfO₂, less this stack's. The blank's layer has as many cations as this one. What HSE06 adds to the blank is taken from a blank with eight. No cell was tested for whether bonds still join the silica to the hafnia.", "check_against_measurements": "At this dose the method failed its check. With La, Al and Y, mean shifts from the blank were 0.165 V off, where predicting no shift gives 0.166, though the three came out in the measured order. From the stack with no layer, which wasn't the check's zero, they were 0.05 V off. The measured values were interpolated or scaled from other doses, and the other elements and quantities are unchecked at this one. No measured shift was compared for Ga.", "limits": "There is no silicon channel, gate metal or fixed charge, and the layer was put at the interface by hand. The potentials have no explicit long-range electrostatics. PET-MAD's energies favour large dipoles more than r²SCAN's do, so it probably exaggerates differences between layers. The slab's free faces can set its gap. The melt's height is fixed by an assumed volume for each oxide, which the added thickness mostly repeats.", "note": "This is one small glass. Its step scatters from glass to glass by 0.6 to 1.2 V, depending on the layer, so only the mean of many is a prediction. A state's shares are as the DFT code divides it among the atoms, and another division would give other shares.", "zero_of_the_shifts": "The blank only adds HfO₂ to HfO₂, which should shift nothing, yet its vacuum step lies 0.21 ± 0.05 V from that of the stack with no layer, for an unknown cause. So the zero of these shifts is unsure by about that much, and those from the blank were mostly more negative than the measured ones.", "threshold_shift_of_all_cells_V": {"mean": 0.1, "standard_error": 0.074, "cells": 126, "mean_from_the_stack_with_no_layer": 0.311}, "r2SCAN": {"vacuum_step_hafnia_less_silica_eV": -1.668, "slab_gap_eV": 3.954, "highest_filled_state_shares": {"O": 0.95, "Si": 0.0, "Hf": 0.05, "Ga": 0.0}, "lowest_empty_state_shares": {"O": 0.53, "Si": 0.01, "Hf": 0.15, "Ga": 0.31}, "threshold_shift_V": -0.034, "largest_force_left_eV_per_angstrom": 0.095, "dopants": {"Ga": {"effective_coordination_number": 3.85, "oxygen_bond_angstrom": 1.862, "share_of_its_oxygens_on_Si": 0.17, "share_of_its_oxygens_on_Hf": 0.92}}, "Si_O_Si_bridges": 43, "oxygens_on_one_Si": 10, "O_O_bonds": 0}, "structure_from_the_learned_potentials": {"cell_angstrom": [10.5, 10.5, 27.0], "elements": "O Si Si O O Si Si O O Si O O Si O O O O O Si O O O O O O O O O Si O O Si O O O Si Si O O O Si O O O Si O O Si O O Si Si Si O Si O O O O Si O O Si Si Si O Si Si O O O O O O Hf O Hf Hf O O O O Hf Hf O Hf O O O O O O Hf Hf O O Hf Hf O O Hf O O Hf Hf O O O O Hf Hf O O Hf O O Hf O O O O O Hf O O Hf O Hf O Hf O O O O Hf O O O Hf O O O O Hf O O Ga Ga Ga Ga O O O O", "tags": "0111010000010110100011110101010100000000111101111010001110010101110110011122112221212211122212112211221222211112112111221212121112222212112211211111111111", "positions_angstrom": [[0.079, 10.281, 7.356], [8.189, 3.337, 11.254], [7.994, 7.893, 13.691], [0.897, 3.395, 9.478], [1.404, 2.57, 7.152], [6.678, 3.583, 8.75], [5.028, 10.358, 6.72], [2.867, 2.865, 5.042], [10.083, 4.404, 7.375], [9.795, 4.608, 5.764], [2.537, 8.238, 8.124], [8.037, 3.567, 9.647], [1.362, 2.436, 5.53], [8.603, 7.857, 12.158], [0.889, 9.131, 9.6], [9.0, 10.304, 5.196], [7.548, 9.312, 14.259], [5.268, 10.115, 8.299], [1.043, 3.939, 7.952], [8.203, 4.44, 5.413], [6.019, 10.448, 10.666], [5.527, 7.819, 9.687], [5.754, 4.597, 13.736], [8.946, 9.054, 8.885], [4.459, 1.349, 6.416], [1.176, 1.29, 11.223], [0.972, 0.906, 5.14], [3.586, 9.642, 10.129], [0.024, 10.211, 5.718], [6.862, 3.915, 17.418], [4.045, 9.175, 6.187], [5.827, 1.576, 10.919], [6.815, 3.069, 7.196], [0.403, 8.743, 5.197], [2.076, 5.134, 7.557], [9.358, 0.05, 8.408], [3.682, 5.298, 7.779], [0.218, 3.483, 5.003], [10.279, 6.094, 5.314], [7.656, 1.917, 5.077], [5.394, 6.169, 9.797], [0.51, 6.46, 12.683], [7.874, 4.666, 12.166], [5.674, 5.796, 11.334], [0.621, 7.326, 5.937], [3.935, 5.59, 9.352], [4.543, 1.741, 11.885], [2.419, 8.604, 9.688], [2.78, 9.634, 12.967], [2.228, 7.192, 5.726], [10.119, 7.512, 11.761], [4.264, 2.882, 5.888], [7.805, 0.562, 5.942], [8.265, 0.832, 7.487], [0.186, 2.205, 10.353], [5.695, 2.516, 9.556], [6.314, 5.202, 8.825], [6.435, 10.212, 5.938], [4.238, 3.925, 7.145], [4.38, 5.152, 14.435], [4.31, 6.599, 7.025], [10.084, 7.049, 10.188], [3.308, 7.849, 6.735], [6.568, 5.507, 12.64], [10.285, 8.096, 8.95], [9.776, 1.142, 9.51], [7.058, 3.302, 5.625], [5.155, 9.431, 9.732], [2.541, 7.435, 10.786], [5.545, 3.432, 5.008], [0.199, 7.421, 7.522], [9.728, 2.941, 11.454], [1.274, 6.418, 16.756], [4.102, 7.069, 18.263], [4.201, 3.735, 20.471], [0.319, 3.738, 21.945], [3.047, 7.482, 16.499], [2.369, 7.63, 12.758], [5.616, 5.49, 19.988], [3.087, 5.485, 20.183], [2.761, 0.234, 21.994], [9.769, 7.227, 18.337], [6.864, 1.984, 21.571], [0.001, 5.329, 17.846], [8.338, 5.485, 20.183], [6.865, 8.984, 21.571], [3.866, 3.617, 14.87], [6.741, 6.863, 13.495], [4.894, 1.857, 16.765], [8.01, 7.234, 21.995], [5.57, 3.738, 21.943], [5.614, 1.988, 19.986], [5.556, 5.626, 17.82], [1.616, 8.983, 21.573], [4.436, 10.489, 18.37], [9.551, 3.618, 18.429], [1.615, 5.484, 21.574], [4.202, 7.235, 20.472], [9.394, 5.009, 16.162], [1.886, 1.324, 16.671], [1.615, 1.984, 21.571], [0.32, 0.238, 21.944], [4.506, 5.892, 15.914], [9.452, 3.735, 20.471], [9.452, 7.237, 20.471], [0.319, 7.24, 21.947], [0.365, 1.989, 19.988], [0.521, 8.816, 12.195], [9.98, 0.226, 18.412], [8.48, 0.216, 15.382], [5.963, 9.008, 17.798], [3.088, 8.984, 20.183], [9.849, 9.482, 16.071], [0.274, 6.174, 14.804], [8.011, 0.234, 21.994], [1.298, 3.742, 17.16], [3.607, 0.217, 16.602], [7.269, 2.339, 15.1], [2.76, 7.232, 21.996], [3.087, 1.987, 20.182], [2.056, 1.537, 13.857], [8.337, 8.986, 20.183], [0.795, 0.248, 12.842], [2.761, 3.734, 21.997], [3.58, 6.091, 13.421], [9.451, 0.236, 20.47], [2.112, 9.136, 17.206], [1.971, 2.996, 15.3], [9.121, 7.176, 14.587], [4.2, 0.236, 20.47], [5.569, 0.239, 21.944], [0.366, 5.49, 19.989], [8.337, 1.986, 20.181], [5.569, 7.238, 21.947], [0.153, 8.964, 17.739], [0.366, 8.988, 19.987], [9.684, 0.63, 13.774], [4.546, 8.897, 16.244], [6.866, 5.484, 21.573], [5.616, 8.988, 19.988], [6.743, 7.181, 17.721], [9.466, 1.995, 16.342], [8.011, 3.734, 21.996], [0.286, 2.039, 17.845], [1.859, 7.58, 14.748], [4.427, 3.932, 18.427], [3.656, 0.743, 13.076], [8.309, 3.47, 16.26], [5.699, 2.616, 18.162], [5.466, 2.318, 15.053], [7.193, 10.251, 17.023], [0.972, 4.355, 14.418], [7.156, 2.15, 11.678], [4.528, 0.767, 14.673]]}, "structure_after_r2SCAN": {"cell_angstrom": [10.5, 10.5, 27.0], "elements": "O Si Si O O Si Si O O Si O O Si O O O O O Si O O O O O O O O O Si O O Si O O O Si Si O O O Si O O O Si O O Si O O Si Si Si O Si O O O O Si O O Si Si Si O Si Si O O O O O O Hf O Hf Hf O O O O Hf Hf O Hf O O O O O O Hf Hf O O Hf Hf O O Hf O O Hf Hf O O O O Hf Hf O O Hf O O Hf O O O O O Hf O O Hf O Hf O Hf O O O O Hf O O O Hf O O O O Hf O O Ga Ga Ga Ga O O O O", "tags": "0111010000010110100011110101010100000000111101111010001110010101110110011122112221212211122212112211221222211112112111221212121112222212112211211111111111", "positions_angstrom": [[0.079, 10.281, 7.356], [8.202, 3.299, 11.242], [8.0, 7.752, 13.655], [0.903, 3.384, 9.479], [1.404, 2.57, 7.152], [6.681, 3.563, 8.753], [5.028, 10.358, 6.72], [2.867, 2.865, 5.042], [10.083, 4.404, 7.375], [9.795, 4.608, 5.764], [2.537, 8.238, 8.124], [8.045, 3.539, 9.639], [1.362, 2.436, 5.53], [8.607, 7.719, 12.127], [0.901, 9.107, 9.624], [9.0, 10.304, 5.196], [7.569, 9.184, 14.202], [5.268, 10.115, 8.299], [1.043, 3.939, 7.952], [8.203, 4.44, 5.413], [6.053, 10.418, 10.647], [5.545, 7.793, 9.686], [5.773, 4.478, 13.702], [8.962, 9.053, 8.896], [4.459, 1.349, 6.416], [1.179, 1.236, 11.208], [0.972, 0.906, 5.14], [3.606, 9.606, 10.138], [0.024, 10.211, 5.718], [6.831, 3.699, 17.383], [4.045, 9.175, 6.187], [5.838, 1.54, 10.914], [6.815, 3.069, 7.196], [0.403, 8.743, 5.197], [2.076, 5.134, 7.557], [9.358, 0.05, 8.408], [3.682, 5.298, 7.779], [0.218, 3.483, 5.003], [10.279, 6.094, 5.314], [7.656, 1.917, 5.077], [5.409, 6.142, 9.788], [0.512, 6.308, 12.635], [7.887, 4.625, 12.15], [5.666, 5.725, 11.316], [0.621, 7.326, 5.937], [3.947, 5.57, 9.347], [4.563, 1.654, 11.9], [2.432, 8.575, 9.695], [2.787, 9.486, 12.926], [2.228, 7.192, 5.726], [10.126, 7.385, 11.738], [4.264, 2.882, 5.888], [7.805, 0.562, 5.942], [8.265, 0.832, 7.487], [0.2, 2.184, 10.353], [5.696, 2.5, 9.563], [6.327, 5.182, 8.812], [6.435, 10.212, 5.938], [4.238, 3.925, 7.145], [4.378, 4.968, 14.394], [4.31, 6.599, 7.025], [10.102, 6.993, 10.151], [3.308, 7.849, 6.735], [6.557, 5.423, 12.62], [10.295, 8.085, 8.953], [9.772, 1.138, 9.511], [7.058, 3.302, 5.625], [5.172, 9.407, 9.723], [2.561, 7.376, 10.759], [5.545, 3.432, 5.008], [0.199, 7.421, 7.522], [9.74, 2.907, 11.458], [1.233, 6.235, 16.727], [4.06, 6.837, 18.241], [4.177, 3.508, 20.445], [0.295, 3.51, 21.92], [3.018, 7.266, 16.472], [2.374, 7.483, 12.732], [5.592, 5.263, 19.962], [3.063, 5.258, 20.157], [2.737, 0.006, 21.968], [9.736, 7.004, 18.317], [6.841, 1.757, 21.546], [-0.036, 5.113, 17.805], [8.314, 5.258, 20.157], [6.842, 8.756, 21.546], [3.89, 3.422, 14.825], [6.71, 6.777, 13.475], [4.862, 1.64, 16.741], [7.986, 7.006, 21.969], [5.546, 3.511, 21.917], [5.59, 1.76, 19.96], [5.521, 5.406, 17.79], [1.592, 8.755, 21.547], [4.4, 10.275, 18.343], [9.533, 3.395, 18.402], [1.592, 5.256, 21.548], [4.178, 7.008, 20.446], [9.37, 4.801, 16.116], [1.876, 1.127, 16.641], [1.591, 1.757, 21.545], [0.296, 0.01, 21.919], [4.487, 5.69, 15.884], [9.429, 3.508, 20.445], [9.428, 7.009, 20.446], [0.295, 7.012, 21.922], [0.341, 1.761, 19.962], [0.523, 8.676, 12.206], [9.963, 0.005, 18.386], [8.487, 0.028, 15.363], [5.926, 8.788, 17.77], [3.064, 8.757, 20.157], [9.831, 9.271, 16.06], [0.268, 5.995, 14.757], [7.987, 0.006, 21.968], [1.278, 3.541, 17.143], [3.577, -0.008, 16.572], [7.254, 2.125, 15.071], [2.736, 7.004, 21.97], [3.063, 1.759, 20.156], [2.072, 1.372, 13.84], [8.313, 8.758, 20.157], [0.805, 0.13, 12.792], [2.738, 3.507, 21.971], [3.566, 5.913, 13.395], [9.427, 0.008, 20.444], [2.089, 8.924, 17.184], [1.988, 2.821, 15.29], [9.11, 7.001, 14.546], [4.177, 0.008, 20.444], [5.545, 0.012, 21.918], [0.343, 5.262, 19.963], [8.314, 1.759, 20.156], [5.545, 7.011, 21.921], [0.133, 8.735, 17.718], [0.342, 8.761, 19.961], [9.731, 0.47, 13.787], [4.519, 8.68, 16.217], [6.842, 5.256, 21.547], [5.592, 8.761, 19.962], [6.699, 6.959, 17.717], [9.448, 1.79, 16.329], [7.988, 3.506, 21.97], [0.277, 1.818, 17.82], [1.853, 7.399, 14.717], [4.395, 3.708, 18.399], [3.667, 0.594, 13.037], [8.287, 3.26, 16.229], [5.669, 2.394, 18.136], [5.457, 2.082, 15.042], [7.149, 10.03, 16.988], [1.01, 4.185, 14.406], [7.169, 2.113, 11.666], [4.528, 0.542, 14.638]]}, "run_times": ["melt and quench of 2 cells with the learned potential PET-MAD, 64 runs (154 atoms): 1,950 to 4,652 s each on 4 vCPUs (AMD EPYC, Intel Xeon).", "r²SCAN relaxation, 128 runs (154 atoms): 86 to 663 s each on 16 vCPUs (AMD EPYC, Intel Xeon).", "HSE06 single point, 4 runs (154 atoms): 330 to 685 s each on 16 vCPUs (AMD EPYC, Intel Xeon)."]}